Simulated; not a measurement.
{"formula": "PdPt2Cu", "space_group": "P4/mmm", "property": "Bader charges", "method": {"name": "r²SCAN, with Bader's analysis of the density", "program": "our DFT code", "known_error": "In our tests on over 100 crystals, our DFT code's and VASP's mean charges of an element differed by 0.01 e in the median, and by about 0.3 e at most, in perchlorates, where our DFT code's match a calculation with all the electrons."}, "notes": ["A Bader charge is not an oxidation state: in a salt it's usually smaller, and in an alloy it also counts how the atoms share the space.", "Our own script averages the atoms' charges, and gives any maximum of the density on a bond between two like atoms of a non-metal or metalloid to those atoms.", "Electrons between the atoms, as in an electride, count as an atom's unless the density has a maximum there.", "The values leave out spin–orbit coupling."], "caution": "The crystal's structure or ground state is in some doubt; see the notes after the results.", "structure": {"cell": {"a": 2.742, "c": 7.598}, "sites": [["Pd", "1a", 0, 0, 0], ["Pt", "2h", 0.5, 0.5, 0.2642], ["Cu", "1b", 0, 0, 0.5]], "relaxed_in": "r²SCAN", "starting_structure": "a calculated one, made by putting other elements into a structure from the Materials Project or the Crystallography Open Database and relaxing it with the learned potential PET-OMat"}, "values": {"mean_charges_e": {"Pd": 0.13, "Pt": -0.27, "Cu": 0.42}, "mean_basin_volumes_Å3": {"Pd": 13.9, "Pt": 16.6, "Cu": 10.0}}, "ground_state": {"method": "r²SCAN", "program": "our DFT code", "energy_above_hull_meV_per_atom": 28, "magnetic_order": "ferromagnetic", "kind_of_order_is_decided_in_this_method": false}, "notes_on_the_results": {"notes": ["The remaining notes are on the crystal's structure and ground state.", "Another structure of this formula, one built by analogy with a form of LiPdPt₂, in space group Imma, lies 28 meV per atom below the crystal.", "The magnetic order is undecided, since the lowest states are too close to rank with confidence. DFT often gives a metal weak moments that the real one lacks, so this one's may not be real.", "The moments vanish in a run with spin–orbit coupling, so the magnetic order that is given may exist only without it."]}, "run_times": {"this_property": ["Our DFT code, r²SCAN single point with Bader charges (4 atoms, 3,468 k-points, spin-polarised): 90 s on 4 vCPUs (AMD EPYC)."]}}